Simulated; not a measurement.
{"series": "Al(C2H5)F*, on the clean faces of conductors", "what_changes": "the face", "about": "These values are gathered from the members' own records, and the series may have further members that aren't given here. A pair of members is compared in the methods that have both. The methods disagree on it if two put it in opposite orders, each by more than any stated margin, and it's otherwise too close to tell if one is within that margin. Signs are counted likewise. A percentage is null where the mean size is within the margin. Agreement between methods doesn't show that they're right.", "quantities": [{"quantity": "the energy of Al(solid) + 2 CH4(g) + HF(g) → Al(C2H5)F* + 2 H2(g), in eV", "methods_and_checks": ["Plane-wave PAW DFT. rev-vdW-DF2 made the structures and vibrations, from starts that learned potentials proposed, and r²SCAN+rVV10, optB88-vdW and RPBE are single points on those structures. optB88-vdW is close kin to rev-vdW-DF2, so their agreement shows little, and RPBE has no dispersion, so it binds large fragments too weakly. A star marks what is adsorbed. Each fragment is alone in its cell on a clean face, where a film that grows is crowded and rough. Energies are electronic, with no zero-point energy unless they say so. Against 9 binding energies of H, O and small molecules on Ru, Rh and Ir, derived from measurements, the mean absolute error was 0.33 eV (29% of the mean size) in rev-vdW-DF2, 0.49 (43%) in r²SCAN+rVV10, 0.33 (29%) in optB88-vdW and 0.29 (25%) in RPBE. In rev-vdW-DF2, all of them were too strong. RPBE's error is mostly that of NH₃ and two alkanes, which it binds too weakly or not at all. In rev-vdW-DF2, 7 differences between them of over 0.2 eV (0.61 on average) were 25% off, and 100% had the right sign. So rev-vdW-DF2 missed our pass mark (0.2 eV and 25%, with differences under 50% off and 85% right in sign). Trends between faces are barely tested. No measured case had a halogen, a precursor or a large ligand, or was on Mo or a compound. In all 26 whole reactions that were checked against tabulated enthalpies (of metal halides, carbonyls and RuO₄), all four methods put the way from the gaseous precursor to the film too far uphill, by a mean 1.6 to 1.9 eV a molecule (47% to 57% of the mean size). Their spread doesn't show this error, and how it's shared among the steps is unknown."], "members": [{"member": "Al₃Ta(110)", "rev-vdW-DF2": -1.0, "r²SCAN+rVV10": -1.01, "optB88-vdW": -1.2, "RPBE": -0.21}, {"member": "Al₃Ti(110)", "rev-vdW-DF2": -1.21, "r²SCAN+rVV10": -1.22, "optB88-vdW": -1.41, "RPBE": -0.43}, {"member": "CoAl(110)", "rev-vdW-DF2": -1.61, "r²SCAN+rVV10": -1.6, "optB88-vdW": -1.84, "RPBE": -0.74}, {"member": "D0₂₃-ZrAl₃(110)", "rev-vdW-DF2": -1.19, "r²SCAN+rVV10": -1.16, "optB88-vdW": -1.39, "RPBE": -0.43}, {"member": "IrAl(110)", "rev-vdW-DF2": -2.05, "r²SCAN+rVV10": -2.15, "optB88-vdW": -2.29, "RPBE": -1.17}, {"member": "NiAl(100)", "rev-vdW-DF2": -1.58, "r²SCAN+rVV10": -1.6, "optB88-vdW": -1.84, "RPBE": -0.89}, {"member": "NiAl(110)", "rev-vdW-DF2": -1.38, "r²SCAN+rVV10": -1.45, "optB88-vdW": -1.6, "RPBE": -0.52}, {"member": "Ni₂Al₃(10-11)", "rev-vdW-DF2": -1.13, "r²SCAN+rVV10": -1.15, "optB88-vdW": -1.38, "RPBE": -0.47}, {"member": "RhAl(110)", "rev-vdW-DF2": -1.76, "r²SCAN+rVV10": -1.79, "optB88-vdW": -2.0, "RPBE": -0.88}, {"member": "RuAl(100)", "rev-vdW-DF2": -0.9, "r²SCAN+rVV10": -0.85, "optB88-vdW": -1.16, "RPBE": -0.11}, {"member": "RuAl(110)", "rev-vdW-DF2": -1.64, "r²SCAN+rVV10": -1.76, "optB88-vdW": -1.79, "RPBE": -0.62}, {"member": "γ-TiAl(110)", "rev-vdW-DF2": -1.34, "r²SCAN+rVV10": -1.38, "optB88-vdW": -1.54, "RPBE": -0.57}], "agreement": {"margin": 0.05, "all methods but RPBE": {"on_each_member's_sign": {"agree": 12, "disagree": 0}, "on_each_pair's_order": {"agree": 57, "disagree": 0, "too_close_to_tell": 9}}, "all methods": {"on_each_member's_sign": {"agree": 12, "disagree": 0}, "on_each_pair's_order": {"agree": 54, "disagree": 2, "too_close_to_tell": 10}}, "r²SCAN+rVV10 against rev-vdW-DF2": {"on_each_member's_sign": {"agree": 12, "disagree": 0}, "on_each_pair's_order": {"agree": 60, "disagree": 0, "too_close_to_tell": 6}, "mean_difference": -0.0275, "mean_absolute_difference_as_percent_of_the_mean_size": 3.0, "mean_absolute_difference_in_changes_between_members_as_percent_of_their_mean_size": 14.5}, "optB88-vdW against rev-vdW-DF2": {"on_each_member's_sign": {"agree": 12, "disagree": 0}, "on_each_pair's_order": {"agree": 58, "disagree": 0, "too_close_to_tell": 8}, "mean_difference": -0.221, "mean_absolute_difference_as_percent_of_the_mean_size": 15.8, "mean_absolute_difference_in_changes_between_members_as_percent_of_their_mean_size": 9.2}, "RPBE against rev-vdW-DF2": {"on_each_member's_sign": {"agree": 12, "disagree": 0}, "on_each_pair's_order": {"agree": 56, "disagree": 1, "too_close_to_tell": 9}, "mean_difference": 0.812, "mean_absolute_difference_as_percent_of_the_mean_size": 58.1, "mean_absolute_difference_in_changes_between_members_as_percent_of_their_mean_size": 27.6}}}]}